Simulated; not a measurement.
{"formula": "BaCu2SnSe4", "space_group": "Ama2", "property": "surface energy and band edges", "of": {"face": "(0 1 0)", "terminations": ["Se, with Se at 0.54 Å and 2 Ba at 1.23 Å beneath it as cut", "Sn, with 2 Cu at 0.80 Å beneath it as cut"]}, "method": {"name": "r²SCAN+rVV10 on a slab", "program": "dft"}, "notes": ["The slab's two sides differ, so its energy and stress are their means, and any pair of numbers is in the order of the terminations.", "The slab is bare and stoichiometric. A learned potential (PET-OMat) chose its cut.", "The values leave out spin–orbit coupling.", "The remaining notes are on the crystal's structure and ground state.", "r²SCAN+rVV10 puts Cu's and Ag's filled d levels too high, so such a compound's gap is typically 0.6 to 1.1 eV too narrow, and can close."], "caution": "Some of these results are doubtful; see the notes after them.", "values": {"mean_surface_energy_J_per_m2": null, "ionisation_energy_eV": null, "electron_affinity_eV": null}, "structure": {"cell": {"a": 11.031, "b": 11.232, "c": 6.745}, "sites": [["Ba", "4a", 0, 0, 0], ["Cu", "8c", 0.1297, 0.2201, 0.404], ["Sn", "4b", 0.25, 0.3514, 0.9044], ["Se", "4b", 0.25, 0.062, 0.253], ["Se", "4b", 0.25, 0.3901, 0.2763], ["Se", "8c", 0.0693, 0.2443, 0.7461]], "relaxed_in": "r²SCAN+rVV10", "starting_structure": "a measured one from the Crystallography Open Database", "slab": {"atoms": 48, "thickness_A": 16.8, "surface_cell": {"a": 6.74, "b": 11.03, "gamma": 90.0}}}, "ground_state": {"method": "r²SCAN+rVV10", "program": "dft", "energy_above_hull_meV_per_atom": 4, "magnetic_order": "none"}, "notes_on_the_results": {"notes": ["As cut, the slab has an electric field inside, from a polar cut or from charge that passes between its sides, and it wasn't relaxed. Another termination of this face needn't have one. Such a field tilts a slab's levels, and makes its energy depend on its thickness. So its figures are unreliable, and none is given as a value.", "The cut breaks 5.4 Ba–Se (3.32 to 3.40 Å), 5.4 Cu–Se (2.44 to 2.48 Å) and 2.7 Sn–Se (2.55 to 2.58 Å) bonds per nm², for the two new faces together."], "on_the_method": {"known_error": "None applies, since it gives no value."}}, "run_times": {"this_property": ["The learned potential PET-OMat, first guess at the structure, which DFT may not use (16 atoms): 11 s on 4 vCPUs (AMD EPYC).", "The learned potential PET-OMat, screening and relaxations of candidate slabs, 3 runs (at most 128 atoms): from 50 s (1 face) to 5.8 min (13 faces) on 16 vCPUs (Intel Xeon), summing to 7.9 min.", "r²SCAN+rVV10 single point, 22 runs: from 20 s (32 atoms, 6 k-points, cell with vacuum) to 5.2 min (96 atoms, 25 k-points, cell with vacuum) on 16 vCPUs (AMD EPYC), summing to 30 min.", "r²SCAN+rVV10 single point, 2 runs (16 atoms, 90 k-points): 59 to 63 s each on 4 vCPUs (AMD EPYC).", "r²SCAN+rVV10 relaxation in a fixed cell, 7 runs (cell with vacuum): from 31 s (32 atoms, 8 k-points, 5 steps) to 3.7 min (64 atoms, 8 k-points, 7 steps) on 16 vCPUs (AMD EPYC), summing to 10 min.", "HSE06 single point with band energies (16 atoms, 48 k-points, bands at 2 k-points): 2.1 min on 16 vCPUs (Intel Xeon).", "r²SCAN+rVV10 single point with band energies, 2 runs (16 atoms, bands at 1 k-point): 25 s (48 k-points) and 37 s (63 k-points) on 4 vCPUs (AMD EPYC).", "r²SCAN+rVV10 single point with band energies, 2 runs (15 k-points, bands at 14 k-points, cell with vacuum): 99 s (48 atoms) and 3.3 min (64 atoms) on 16 vCPUs (AMD EPYC).", "HSE06 single point, 3 runs (32 atoms, cell with vacuum): from 2.2 min (6 k-points) to 3.0 min (8 k-points) on 16 vCPUs (AMD EPYC), summing to 7.5 min.", "Together these used 17 vCPU-hours.", "These runs were for 5 cuts of its faces together."]}}